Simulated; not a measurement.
{"formula": "Ca3AuGa3", "space_group": "C2/m", "property": "optical response and colour of a metal", "method": {"name": "r²SCAN", "program": "dft", "known_error": "In our tests on 21 metals, its reflectance near 633 nm missed the measured one by 4 percentage points in the median, but by 19 to 28 in copper, TiN and AuAl₂, and in an earlier test by 38 in VN."}, "notes": ["The spectrum is that of independent particles, without local fields or spin–orbit coupling. The free electrons' damping isn't calculated, but taken as 0.1 eV. The transitions between bands are smeared by 0.1 eV, and their lifetimes, which would smooth peaks and dips, are left out.", "A reflectance is a flat surface's at normal incidence, and the colour is that of its mirror reflection in daylight. They and ε are means over polarisations. The film is free-standing and has that mean ε, and the sunlight is AM1.5G. The sphere is far smaller than the wavelength, and a value for a range is a mean over photon energy.", "The lowest plasmon is taken as the first energy at which ε₁ rises through zero with an ε₂ under 2, or under 5 if that zero is sharp. The strongest peak of energy loss can lie far higher. Over 8 eV ε₁ often grazes zero, so the plasmon can be many eV wide, and another zero could have counted. Its energy hasn't been tested against measurement."], "structure": {"cell": {"a": 10.873, "b": 4.506, "c": 14.684, "beta": 110.17}, "sites": [["Ca", "4i", 0.035, 0, 0.3828], ["Ca", "4i", 0.1074, 0, 0.9241], ["Ca", "4i", 0.2467, 0, 0.2303], ["Au", "4i", 0.2513, 0, 0.6075], ["Ga", "4i", 0.3646, 0, 0.4599], ["Ga", "4i", 0.3998, 0, 0.9227], ["Ga", "4i", 0.4586, 0, 0.7685]], "relaxed_in": "r²SCAN", "starting_structure": "a calculated one from the Alexandria database"}, "values": {"unscreened_plasma_energy_of_free_electrons_eV": 3.13, "least_unscreened_plasma_energy_over_polarisations_eV": 2.42, "polarisation_of_plasmon_and_onset": "in the direction in which the crystal conducts best", "lowest_plasmon_eV": 12.22, "interband_onset_eV": null, "reflectance_percent": {"450 nm": 48, "550 nm": 53, "633 nm": 57, "650 nm": 57}, "permittivity_at_633_nm": {"ε1": -5.0, "ε2": 16}, "interband_ε2": {"0.5 eV": 59, "0.75 eV": 37, "1 eV": 25, "1.25 eV": 20, "1.5 eV": 20, "2 eV": 15, "3 eV": 6.9, "5 eV": 5.9}, "plasmonic_quality_−ε1/ε2_at_633_nm": 0.32, "colour_CIELAB": {"L*": 79, "a*": -1, "b*": 6, "C*": 6}, "sunlight_absorbed_by_an_opaque_piece_percent": 42, "daylight_through_a_10_nm_film_percent": 33, "width_of_hyperbolic_range_eV": 0.0, "absorption_of_a_small_sphere_in_water_um2_per_um3": {"400 to 700 nm": 26, "700 to 1350 nm": 6.8}, "mean_interband_ε2_from_800_to_2500_nm": 29}, "ground_state": {"method": "r²SCAN", "program": "dft", "energy_above_hull_meV_per_atom": 38, "magnetic_order": "none"}, "notes_on_the_results": {"notes": ["The free electrons' plasma energy is 3.13 eV (3.9 along b, 2.8 at 31° from c and 2.4 at 10° from a). The plasmon is given for light polarised in the direction in which the crystal conducts best. That polarisation's ε₁ first rises through zero at 2.79 eV, but with an ε₂ of 7.3 that is too damped to count as a plasmon. The lowest zero that is sharp, or has little loss, is the plasmon at 12.22 eV.", "For light polarised in the direction in which the crystal conducts best, the ε₂ of the transitions between bands is already over 1 at 0.3 eV, the lowest energy that is looked at, so no onset is given. A clear window, in which it stays under 1 just above the plasmon, is looked for only where the plasmon lies under 5 eV.", "At 633 nm, by axis, ε is −8.6 + 16i at 31° from c, −3.6 + 11i along b and −2.9 + 19i at 11° from a. Depending on the polarisation, the reflectance runs from 52 to 63%, a contrast of 11 points.", "The absorption of a small sphere of it in water has no strong, clear peak between 0.5 and 5 eV, but rises to 68 μm² per μm³ by 5 eV. The sphere's plasmon needs ε₁ near −3.5 and a small ε₂.", "From 3.95 eV to 5.19 eV, ε₁ is negative for one polarisation and positive for another, and that is the widest of several such stretches. But to count as hyperbolic it has to be larger in size than ε₂ in both, and no such range is 0.05 eV wide. Within that stretch it comes nearest at 4.76 eV, where ε is −1.0 + 5.5i at 30° from c and 0.94 + 5.3i at 10° from a."]}, "run_times": {"this_property": ["r²SCAN single point with independent-particle optics (14 atoms, 200 k-points, 100-point k-mesh for the optics, 215 bands, k·p interpolation between the k-points): 59 s on 16 vCPUs (AMD EPYC)."]}}